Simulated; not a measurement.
{"formula": "Sr2CrF8", "space_group": "C2/m", "property": "magnetic ordering temperature, exchange couplings and magnons", "method": {"name": "r²SCAN+U (U = 1 eV on Cr) fit to collinear orders' energies, with a classical Monte Carlo", "program": "The DFT code and UppASD 6.0.2", "known_error": "On oxides and fluorides with a U it was mostly too low, and came within a quarter of the measured ordering temperature for 7 of 9 in our first test but only 1 of 11 in a second, where it gave 0.1 to 2 times the measured one, and it was far too high for a ferromagnetic iodide."}, "notes": ["These values belong to the calculated collinear order, which may well not be the real one, and another order would have others.", "The couplings are from the energies of collinear orders, with the relaxed crystal held. 10 runs were made, in cells of up to 22 atoms. The k-meshes have 30 to 36 points.", "The model leaves out anisotropy, which can hold a collinear order against a small gain.", "The Curie–Weiss temperature is much rougher than an ordering temperature, and can have the wrong sign where couplings compete.", "A coupling's neighbours are the number of such pairs that an atom of its first site has, on average.", "With the same couplings, quantum spins S would have mean-field and Curie–Weiss temperatures (S + 1)/S times as large as these classical ones.", "With a U the couplings and magnons may still be too strong. Classical spins order too low, which can hide that in the temperature.", "The remaining notes are on the crystal's structure and ground state.", "In our tests on five chlorides and bromides, the gap in r²SCAN with a U was up to 1.5 eV too narrow. We have tested no fluoride, whose gap may be several eV too narrow.", "r²SCAN+U can choose the wrong magnetic order, or give one to a crystal that really has none."], "caution": "Some of these results are doubtful; see the notes after them.", "structure": {"cell": {"a": 9.916, "b": 7.504, "c": 4.685, "beta": 110.28}, "sites": [["Sr", "4i", 0.3366, 0, 0.6396], ["Cr", "2a", 0, 0, 0], ["F", "4i", 0.1114, 0, 0.7732], ["F", "4i", 0.4062, 0, 0.1901], ["F", "8j", 0.12, 0.171, 0.2487]], "relaxed_in": "r²SCAN+U (U = 1 eV on Cr)", "starting_structure": "a calculated one from the Alexandria database"}, "values": {"curie_temperature_K": null, "mean_field_temperature_K": null, "curie_weiss_temperature_K": -0.96, "model_keeps_the_order": false, "magnon_bandwidth_meV": null, "mean_spins_with_what_they_induce_μB": {"Cr": 2.0}, "chief_couplings": [{"pair": "Cr–Cr", "distance_Å": 4.68, "neighbours": 2, "J_meV": -0.15}, {"pair": "Cr–Cr", "distance_Å": 6.22, "neighbours": 4, "J_meV": 0.01}, {"pair": "Cr–Cr", "distance_Å": 6.67, "neighbours": 4, "J_meV": 0.0}, {"pair": "Cr–Cr", "distance_Å": 7.5, "neighbours": 2, "J_meV": 0.0}, {"pair": "Cr–Cr", "distance_Å": 8.85, "neighbours": 4, "J_meV": 0.0}]}, "ground_state": {"method": "r²SCAN+U", "program": "dft", "energy_above_hull_meV_per_atom": 17, "magnetic_order": "ferromagnetic", "kind_of_order_is_decided_in_this_method": false}, "notes_on_the_results": {"notes": ["They are fitted to E = −Σ J e·e over pairs of unit vectors, so a positive J favours parallel spins. There are 5 couplings, out to 8.8 Å, which take in those of longer bonds. The fit has no separate term for one bond within that reach, at 8.76 Å, so its coupling is either missing or taken in by others. They have as many terms as there are energies, so nothing tests the fit. One of the orders lies 0.29 meV per spin below the calculated order.", "All of one atom's couplings add up to: Cr −0.25 meV.", "Cooled in UppASD, the model ends in a spiral with a period of about 8.4 Å, 0.29 meV per spin below this order. In that state the Cr–Cr pairs at 4.68 Å that are parallel in this order have a mean cosine of −1.00, and the Cr–Cr pairs at 6.67 Å that are parallel in this order have a mean cosine of −0.71.", "In a classical Monte Carlo (UppASD) the cooled state orders at 0.35 K, against 1.3 K in mean field. Since that state isn't the collinear order that was calculated, neither of its temperatures is given as a value.", "The remaining notes are on the crystal's structure and ground state.", "The magnetic order is undecided, since the lowest states are too close to rank with confidence.", "The gap depends on the order: in r²SCAN+U and on the same k-points, another state, with opposed spins and no net moment, has a gap that is 0.14 eV wider."]}, "run_times": {"this_property": ["r²SCAN+U single point, 2 runs (22 atoms, 30 k-points, spin-polarised): 18 to 22 s each on 4 vCPUs (AMD EPYC).", "r²SCAN+U single point, 8 runs (22 atoms, spin-polarised): from 8 s (30 k-points) to 13 s (36 k-points) on 16 vCPUs (AMD EPYC), summing to 84 s.", "UppASD, classical Heisenberg Monte Carlo temperature scan with the model's ground state (1 spin and 8 couplings per cell, supercells of some thousands of spins): 15 s on 16 vCPUs (Intel Xeon).", "Together these used 29 vCPU-minutes."]}}